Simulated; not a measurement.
{"formula": "Na3LiF4", "space_group": "Cmmm", "property": "band gap", "method": {"name": "HSE06, without phonons or spin–orbit coupling, but for the values that name the coupling", "program": "dft"}, "caution": "The crystal's structure or ground state is in some doubt; see the notes after the results.", "structure": {"cell": {"a": 6.331, "b": 8.919, "c": 3.159}, "sites": [["Na", "2a", 0, 0, 0], ["Na", "4f", 0.25, 0.25, 0.5], ["Li", "2b", 0.5, 0, 0], ["F", "4h", 0.2654, 0, 0.5], ["F", "4i", 0, 0.2603, 0]], "relaxed_in": "r²SCAN", "starting_structure": "a calculated one from the Alexandria database"}, "values": {"band_gap_eV": 9.01, "gap_type": "direct", "valence_top_at": "Γ", "conduction_bottom_at": "Γ", "least_direct_gap_eV": 9.01, "band_gap_with_spin_orbit_eV": 8.99}, "ground_state": {"method": "r²SCAN", "program": "dft", "energy_above_hull_meV_per_atom": 38, "band_gap_eV": 7.65, "magnetic_order": "none"}, "notes_on_the_results": {"notes": ["The gap with spin–orbit coupling is HSE06's, less the 0.02 eV that the coupling takes from the gap in r²SCAN on this structure.", "The remaining notes are on the crystal's structure and ground state.", "Learned potentials relaxed some other structures of this formula and put them higher, and DFT didn't calculate them, so one may still be lower."], "on_the_method": {"known_error": "In our tests on 19 halides to which it gave over 6 eV, HSE06 was 2 eV narrower than the measured gap on average."}}, "run_times": {"this_property": ["HSE06 single point with band energies (8 atoms, 54 k-points, bands at 4 k-points): 7 s on 16 vCPUs (Intel Xeon).", "r²SCAN+SOC single point with band energies (8 atoms, 120 k-points, with a search for the band edges over many further k-points): 6 s on 16 vCPUs (Intel Xeon).", "Together these used 3.5 vCPU-minutes.", "Of these, the runs added for a study of the band edges with spin–orbit coupling (methods run: r²SCAN+SOC) used 96 vCPU-seconds.", "A calculation may also rest on runs that weren't added for it."]}}